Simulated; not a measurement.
{"formula": "Cu3Mn4O12", "space_group": "Immm", "property": "Bader charges", "method": {"name": "r²SCAN+U (U = 3 eV on Cu and 1.7 eV on Mn), with Bader's analysis of the density", "program": "our DFT code", "known_error": "In our tests on over 100 crystals, our DFT code's and VASP's mean charges of an element differed by 0.01 e in the median, and by about 0.3 e at most, in perchlorates, where our DFT code's match a calculation with all the electrons."}, "notes": ["Sites are numbered by element in the order of the structure's list, and are given only where an element's atoms differ by 0.05 e or more.", "A Bader charge is not an oxidation state: in a salt it's usually smaller, and in an alloy it also counts how the atoms share the space.", "Our own script averages the atoms' charges, and gives any maximum of the density on a bond between two like atoms of a non-metal or metalloid to those atoms.", "Electrons between the atoms, as in an electride, count as an atom's unless the density has a maximum there.", "The remaining notes are on the crystal's structure and ground state.", "r²SCAN+U can choose the wrong magnetic order, or give one to a crystal that really has none.", "With a U, an order of the d orbitals can distort a crystal far more than it really does."], "caution": "The crystal's structure or ground state is in some doubt; see the notes after the results.", "structure": {"cell": {"a": 7.034, "b": 7.153, "c": 7.163}, "sites": [["Cu", "2a", 0, 0, 0], ["Cu", "2b", 0, 0.5, 0.5], ["Cu", "2c", 0.5, 0.5, 0], ["Mn", "8k", 0.25, 0.25, 0.25], ["O", "8l", 0, 0.3127, 0.3084], ["O", "8m", 0.1886, 0, 0.3205], ["O", "8n", 0.1839, 0.1829, 0]], "relaxed_in": "r²SCAN+U (U = 3 eV on Cu and 1.7 eV on Mn)", "starting_structure": "a calculated one from the Alexandria database"}, "values": {"mean_charges_e": {"Cu": 1.31, "Mn": 2.05, "O": -1.01}, "charges_of_unlike_sites_e": {"Cu1": 1.33, "Cu2": 1.27, "Cu3": 1.33, "O1": -1.05, "O2": -0.99, "O3": -1.0}, "mean_basin_volumes_Å3": {"Cu": 8.2, "Mn": 6.6, "O": 10.7}}, "ground_state": {"method": "r²SCAN+U", "program": "our DFT code", "energy_above_hull_meV_per_atom": 78, "magnetic_order": "ferrimagnetic"}, "notes_on_the_results": {"notes": ["The remaining notes are on the crystal's structure and ground state.", "The crystal's relaxation began in space group Im-3 with 19 atoms in the primitive cell, and didn't keep that symmetry.", "The crystal comes out as a metal with its U, which suits insulators: a U favours moments, and an order of charges or orbitals that would open a gap can be missed."]}, "run_times": {"this_property": ["Our DFT code, r²SCAN+U single point with Bader charges (19 atoms, 8×8×8 k-mesh, spin-polarised): 1.7 min on 16 vCPUs (AMD EPYC)."]}}